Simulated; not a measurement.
{"material": "amorphous Er₀.₆La₀.₄O₁.₅ on GaN", "family": "amorphous insulators on GaN and silicon carbide", "design": {"channel": "GaN", "host": "Er", "guest": "La", "share": 0.4, "nitrogen": 0}, "what": "one cell of amorphous Er₀.₆La₀.₄O₁.₅", "formula": "Er23La15O57", "method": "Quenched from the melt with the learned potential PET-MAD, which also gave the vibrations, and relaxed with its cell in r²SCAN (our DFT code). The gap with vibrations is from one snapshot, so its difference from the gap at rest is noisy. A gap is at Γ. It passes over one filled level for every 20 anions, and up to as many empty ones that are spread over fewer than ten atoms. The optical permittivity is from r²SCAN in VASP.", "check_against_measurements": {"summary": "Barriers for holes were compared with 18 photoemission values from three groups, mostly of simple oxides on GaN. A change of insulator within one group's values was 0.63 eV off, against 1.03 eV for predicting no change, but among the metal oxides alone it was hardly better than predicting no change. Barriers for electrons failed the same check (1.6 eV off, no better than no change), and oxynitrides, the interface's own dipole and the other properties are unchecked.", "properties": {"barrier for holes": {"bar": "missed, with an error in a change of 0.63 eV, where 0.5 was allowed and predicting no change gives 1.03", "least_change_taken_as_resolved": "0.65 eV"}}, "failed": {"barrier for electrons": "an error in a change of 1.63 eV, against a bar of 0.50 and 1.60 for predicting no change"}}, "known_limit": "Against 12 measured cases on GaN and SiC, ten of this method's conduction edges were within about 0.8 eV, as often high as low. MgO's was about 3 eV too low, and that of an oxide of Al and Ti 1.5 eV too high. So a change in the barrier for electrons between insulators was no better than predicting none. Where our DFT code holds a lanthanide's 4f shell in the core, it uses pslibrary's PAW files with an added f projector. That projector was set by agreement with VASP, so a repeat in VASP isn't wholly independent.", "caveats": ["The learned potential treated Er as Y. DFT has Er with its 4f shell in the core, so the edges leave out any 4f levels.", "By our own rule, a cell is partly crystallised if its cations' strongest Bragg peak is over half a perfect crystal's. Glassy ones have 0.15 to 0.4 of it, and some lie between.", "The hybrid's gaps of these glasses can miss those of real films by about 2 eV either way. Silica's is 9.9 eV against a measured 8.9 (Afanas'ev and Stesmans, 2000), and MgO's barriers on GaN are 2.3 eV for holes and 0.1 for electrons, against a measured 1.2 and 2.8 (Supardan and colleagues, 2019)."], "quench_ps": 13.8, "partly_crystallised": true, "density_g_cm3": 7.64, "optical_permittivity_zz": 3.931, "gap_ev": {"r2scan": 3.778, "hse06": 4.76, "dielectric_dependent_pbe0": 5.534, "dielectric_dependent_pbe0_with_vibrations": 5.543}, "cations": {"Er": {"anions_around": 6.217, "median_bond_angstrom": 2.253}, "La": {"anions_around": 6.2, "median_bond_angstrom": 2.452}}, "largest_force_left_ev_angstrom": 0.026, "structure_from_learned_potential": {"lattice_angstrom": [[11.491, 0.0, 0.0], [0.0, 11.491, 0.0], [0.0, 0.0, 11.491]], "sites_fractional": [["O", 0.5061, 0.9394, 0.6132], ["Er", 0.162, 0.7814, 0.8494], ["La", 0.9167, 0.7347, 0.3502], ["O", 0.0284, 0.8273, 0.5141], ["La", 0.431, 0.3522, 0.8802], ["La", 0.1747, 0.2917, 0.0575], ["O", 0.8179, 0.9571, 0.6297], ["O", 0.3013, 0.442, 0.1131], ["Er", 0.6676, 0.858, 0.9321], ["O", 0.2994, 0.1599, 0.8401], ["Er", 0.1401, 0.5169, 0.7777], ["Er", 0.1518, 0.2481, 0.7503], ["Er", 0.1557, 0.9599, 0.5916], ["O", 0.0469, 0.8854, 0.998], ["O", 0.2233, 0.2776, 0.279], ["Er", 0.3715, 0.7568, 0.3694], ["O", 0.544, 0.7933, 0.0797], ["Er", 0.893, 0.3029, 0.2289], ["La", 0.4608, 0.0695, 0.4513], ["O", 0.0472, 0.9063, 0.757], ["O", 0.2309, 0.3863, 0.63], ["O", 0.7888, 0.6716, 0.5758], ["O", 0.9753, 0.246, 0.3919], ["O", 0.6687, 0.1265, 0.4248], ["Er", 0.9046, 0.7875, 0.6813], ["O", 0.7918, 0.2061, 0.7889], ["La", 0.3945, 0.4818, 0.5587], ["La", 0.4191, 0.6303, 0.0644], ["Er", 0.185, 0.0222, 0.9167], ["O", 0.0154, 0.5628, 0.4291], ["O", 0.474, 0.3838, 0.408], ["La", 0.6434, 0.5087, 0.3833], ["O", 0.3042, 0.9142, 0.2557], ["Er", 0.407, 0.7854, 0.6747], ["Er", 0.8933, 0.4972, 0.5924], ["O", 0.4922, 0.6782, 0.526], ["Er", 0.4465, 0.0666, 0.7546], ["O", 0.5259, 0.5188, 0.1984], ["O", 0.4542, 0.1432, 0.258], ["Er", 0.9036, 0.9826, 0.098], ["O", 0.0489, 0.9592, 0.2398], ["O", 0.2685, 0.5829, 0.4211], ["O", 0.2164, 0.3811, 0.8828], ["O", 0.5232, 0.4416, 0.7104], ["La", 0.1531, 0.5313, 0.2499], ["Er", 0.4162, 0.3406, 0.2324], ["O", 0.7165, 0.3631, 0.2558], ["O", 0.8109, 0.7451, 0.8487], ["O", 0.8053, 0.0053, 0.9269], ["O", 0.2834, 0.9303, 0.7489], ["O", 0.2393, 0.0905, 0.0835], ["La", 0.6593, 0.5869, 0.7993], ["O", 0.7324, 0.6702, 0.3059], ["La", 0.6531, 0.2855, 0.6425], ["Er", 0.6727, 0.1477, 0.948], ["O", 0.4684, 0.1865, 0.6053], ["O", 0.5385, 0.5107, 0.9487], ["O", 0.2757, 0.8203, 0.5182], ["O", 0.5386, 0.0015, 0.9122], ["O", 0.7795, 0.444, 0.7409], ["O", 0.0199, 0.6318, 0.6769], ["O", 0.8102, 0.8192, 0.0971], ["O", 0.0825, 0.6285, 0.9225], ["Er", 0.1608, 0.8241, 0.1459], ["Er", 0.6598, 0.4336, 0.0829], ["O", 0.5558, 0.2191, 0.8195], ["Er", 0.1443, 0.6731, 0.5367], ["Er", 0.6653, 0.8334, 0.2256], ["Er", 0.9147, 0.681, 0.007], ["O", 0.0579, 0.1285, 0.6308], ["Er", 0.2013, 0.0694, 0.2731], ["O", 0.7837, 0.2769, 0.0438], ["O", 0.7982, 0.5299, 0.9842], ["O", 0.0253, 0.3933, 0.1301], ["La", 0.8882, 0.3609, 0.8873], ["O", 0.7892, 0.8944, 0.3707], ["O", 0.0477, 0.1622, 0.8948], ["La", 0.8625, 0.0672, 0.4369], ["O", 0.5312, 0.8676, 0.3598], ["O", 0.2824, 0.6822, 0.2051], ["O", 0.0115, 0.3853, 0.7209], ["La", 0.6556, 0.8289, 0.5242], ["O", 0.5372, 0.2791, 0.073], ["O", 0.2797, 0.8465, 0.9889], ["Er", 0.6499, 0.1705, 0.2367], ["O", 0.028, 0.6825, 0.1828], ["O", 0.8447, 0.1202, 0.2303], ["Er", 0.9107, 0.0603, 0.7716], ["O", 0.5526, 0.7593, 0.7996], ["O", 0.6441, 0.0161, 0.1272], ["La", 0.1467, 0.2754, 0.4698], ["O", 0.2595, 0.6586, 0.7175], ["O", 0.7565, 0.4015, 0.5053], ["La", 0.4366, 0.9839, 0.0986], ["O", 0.2339, 0.0886, 0.462]]}, "structure_after_r2scan": {"lattice_angstrom": [[11.375, -0.252, -0.12], [-0.252, 11.499, -0.052], [-0.12, -0.052, 11.377]], "sites_fractional": [["O", 0.5112, 0.9407, 0.6168], ["Er", 0.1615, 0.7786, 0.8448], ["La", 0.9204, 0.751, 0.3432], ["O", 0.0274, 0.8279, 0.5212], ["La", 0.4302, 0.3479, 0.8696], ["La", 0.1749, 0.2844, 0.0584], ["O", 0.8191, 0.9498, 0.6336], ["O", 0.3006, 0.4413, 0.1225], ["Er", 0.6626, 0.8561, 0.9318], ["O", 0.293, 0.1575, 0.8297], ["Er", 0.1438, 0.5175, 0.7804], ["Er", 0.1435, 0.2508, 0.7498], ["Er", 0.1561, 0.9608, 0.5925], ["O", 0.0401, 0.8756, 0.9967], ["O", 0.2293, 0.2638, 0.2739], ["Er", 0.3669, 0.7588, 0.3715], ["O", 0.5445, 0.7921, 0.0781], ["Er", 0.8933, 0.3039, 0.2291], ["La", 0.462, 0.0612, 0.4476], ["O", 0.0507, 0.9125, 0.7623], ["O", 0.234, 0.3867, 0.6367], ["O", 0.782, 0.6647, 0.595], ["O", 0.9801, 0.2596, 0.3926], ["O", 0.6701, 0.1336, 0.4224], ["Er", 0.9061, 0.7875, 0.6861], ["O", 0.7937, 0.2003, 0.7897], ["La", 0.3931, 0.4921, 0.5585], ["La", 0.4203, 0.6196, 0.0682], ["Er", 0.18, 0.0197, 0.9074], ["O", 0.0049, 0.5776, 0.4314], ["O", 0.4668, 0.3904, 0.4071], ["La", 0.6479, 0.5078, 0.3815], ["O", 0.3046, 0.913, 0.2562], ["Er", 0.4083, 0.7903, 0.6765], ["Er", 0.8936, 0.5007, 0.5966], ["O", 0.4843, 0.686, 0.5276], ["Er", 0.4439, 0.0661, 0.7516], ["O", 0.5333, 0.5119, 0.1967], ["O", 0.4569, 0.1419, 0.2562], ["Er", 0.9068, 0.9796, 0.099], ["O", 0.0497, 0.9491, 0.2377], ["O", 0.2593, 0.5877, 0.4235], ["O", 0.2145, 0.3817, 0.8848], ["O", 0.5259, 0.4394, 0.7046], ["La", 0.1465, 0.5337, 0.2485], ["Er", 0.4181, 0.3365, 0.2312], ["O", 0.7188, 0.3631, 0.254], ["O", 0.813, 0.7503, 0.8527], ["O", 0.8052, 0.003, 0.929], ["O", 0.285, 0.9269, 0.746], ["O", 0.2338, 0.0814, 0.0795], ["La", 0.6656, 0.588, 0.7967], ["O", 0.7231, 0.6872, 0.325], ["La", 0.6535, 0.2849, 0.641], ["Er", 0.6764, 0.1428, 0.9443], ["O", 0.4646, 0.1812, 0.6033], ["O", 0.5392, 0.5075, 0.9476], ["O", 0.2738, 0.8244, 0.5175], ["O", 0.5387, 0.9965, 0.9063], ["O", 0.7833, 0.4424, 0.7437], ["O", 0.0237, 0.6389, 0.6854], ["O", 0.8126, 0.8176, 0.1073], ["O", 0.0846, 0.6275, 0.9247], ["Er", 0.1626, 0.8225, 0.1394], ["Er", 0.6593, 0.4296, 0.0798], ["O", 0.5573, 0.2158, 0.8206], ["Er", 0.1398, 0.677, 0.5392], ["Er", 0.6644, 0.8398, 0.2278], ["Er", 0.9175, 0.6893, 0.006], ["O", 0.055, 0.1259, 0.6254], ["Er", 0.2042, 0.0624, 0.2701], ["O", 0.7791, 0.2778, 0.0438], ["O", 0.8012, 0.5322, 0.9876], ["O", 0.0245, 0.386, 0.1236], ["La", 0.8911, 0.3663, 0.894], ["O", 0.7924, 0.9073, 0.3691], ["O", 0.0481, 0.1579, 0.8937], ["La", 0.8632, 0.0795, 0.4428], ["O", 0.5299, 0.8678, 0.3576], ["O", 0.2818, 0.6842, 0.2035], ["O", 0.0119, 0.3892, 0.7205], ["La", 0.6586, 0.8249, 0.5248], ["O", 0.5333, 0.2769, 0.0739], ["O", 0.2764, 0.8493, 0.984], ["Er", 0.6498, 0.1718, 0.2333], ["O", 0.0282, 0.6835, 0.1801], ["O", 0.8512, 0.1229, 0.2259], ["Er", 0.9067, 0.0576, 0.7746], ["O", 0.5553, 0.757, 0.7971], ["O", 0.6448, 0.0167, 0.1259], ["La", 0.1596, 0.2697, 0.4677], ["O", 0.262, 0.6595, 0.7179], ["O", 0.7587, 0.402, 0.5057], ["La", 0.4352, 0.9799, 0.0934], ["O", 0.2325, 0.0818, 0.4593]]}, "run_times": ["r²SCAN and HSE06 on the channel's crystal in our DFT code (4 atoms): 11 s on 16 vCPUs (Intel Xeon).", "melt, quench and vibrations of the glass with PET-MAD, 6 runs (95 atoms): 1,516 to 1,742 s each on 4 vCPUs (AMD EPYC).", "r²SCAN relaxation of the glass in our DFT code, 6 runs (95 atoms): 236 to 958 s each on 16 vCPUs (Intel Xeon).", "levels of the glass in our DFT code, once with HSE06 and twice with dielectric-dependent PBE0, 6 runs (95 atoms): 348 to 632 s each on 16 vCPUs (Intel Xeon).", "melt and quench of the insulator on the channel with PET-MAD, 10 runs (277 atoms): 1,313 to 5,399 s each on 16 vCPUs (AMD EPYC).", "r²SCAN relaxation of the stack in our DFT code, 10 runs (367 atoms): 609 to 1,323 s each on 16 vCPUs (Intel Xeon)."]}